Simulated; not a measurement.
{"formula": "FeIr4", "space_group": "I4/m", "property": "magnetic ground state among collinear orders", "method": {"name": "r²SCAN", "program": "dft", "known_error": "On metals of V to Ni other than oxides and halides in our tests, it told rightly whether a magnet has a net moment or is an antiferromagnet in 82 of 96, made strong magnets' net moments 14% too large on average, and gave moments to 13 of 22 that have no magnetic order. Its competing phases and elements may have used one too. Put on one zero, their energies agreed within 0.13 meV per atom in nine of ten, but about one magnetic run in fifty ended in another state."}, "notes": ["The moments are spins alone, and a site's is that within a sphere whose radius is about 0.4 of its atom's shortest bond.", "The values with spin–orbit coupling rest on a further run, with no atom moved and the spins started along c. All the others leave it out.", "r²SCAN puts the magnetic metals Cr, Fe and Co too low in energy beside many of their compounds, so one that has been made can seem unstable, most of all where that element is among its competing phases.", "r²SCAN can give a metal moments that are too large, or that the real one lacks, and can choose the wrong order."], "caution": "Some of these results are doubtful; see the notes after them.", "values": {"magnetic_order": "antiferromagnetic", "kind_of_order_is_decided_in_this_method": true, "net_moment_μB_per_formula_unit": 0.0, "site_moments_μB": {"Fe": [3.19, -3.19], "Ir": [0.13, -0.13, 0.05, -0.05]}, "with_spin_orbit": {"sizes_of_spin_moments_μB": {"Fe": 3.17}}, "without_it_on_the_same_k_points": {"sizes_of_spin_moments_μB": {"Fe": 3.19}}, "list_of_orders": [{"order": "the ground state's order (spins opposed in none of the Fe–Fe pairs at 3.83 Å, half at 4.67 Å and all at 6.02 Å)", "energy_meV_per_magnetic_atom": -19.5}, {"order": "spins opposed in all of the Fe–Fe pairs at 3.83 Å, half at 4.67 Å and half at 6.02 Å", "energy_meV_per_magnetic_atom": -6.6}, {"order": "parallel spins", "energy_meV_per_magnetic_atom": 0}, {"order": "spins opposed in all of the Fe–Fe pairs at 3.83 Å, half at 4.67 Å and none at 6.02 Å", "energy_meV_per_magnetic_atom": 8.6}]}, "structure": {"cell": {"a": 6.015, "c": 3.831}, "sites": [["Fe", "2a", 0, 0, 0], ["Ir", "8h", 0.1999, 0.3973, 0]], "relaxed_in": "r²SCAN", "starting_structure": "a calculated one from the Alexandria database"}, "ground_state": {"method": "r²SCAN", "program": "dft", "energy_above_hull_meV_per_atom": 19}, "notes_on_the_results": {"notes": ["By their coarse meshes of k-points, the list's energies can be several meV off.", "Spins are parallel out to 3.83 Å, and opposed in half of the Fe–Fe pairs at 4.66 Å and in all at 6.02 Å. The spins form alternating (110) layers, 4.3 Å apart.", "This is the lowest state found from seven collinear starts. The list's distances and energies, per Fe, are from rougher runs with fewer k-points, on the structure relaxed from parallel spins. With the two compared states relaxed and with the full k-points, this state lies 24 meV per Fe below parallel spins. The list leaves out further states, from +12.4 up."]}}